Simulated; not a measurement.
{"formula": "Ag2SiS3", "space_group": "C2/c", "property": "orbital make-up of the electronic states", "method": {"name": "r²SCAN, with Löwdin's projections of the states", "program": "our DFT code", "known_error": "In our tests on 61 crystals, our DFT code and VASP agreed within 0.05 eV on a centre and 1 point on a share nine times in ten, but another choice of orbitals often changes a share by 10 to 60% of itself, and typically moves a centre by 0.1 eV, or by 0.3 for an early metal's d and 0.7 for a metal's p."}, "notes": ["Our DFT code projects the states on free atoms' orbitals, made orthogonal by Löwdin's method, and our own script averages over energy, so counts and shares are approximate.", "A shell's centre is the mean energy of the middle 80% of its filled states, over all its element's atoms, and its marks are the means around their 10% and 90% points. Its count includes its share of the bonds, so a formally empty shell has one too.", "Energies are from the valence-band top, and states are counted down to −12 eV, or −17 for Si 3p and S 3p. A shell may have gaps between its marks, so its centre is a mean and needn't be a level. Weight in a distant band can pull a mark far out, and the centre too.", "The shares of the highest filled and the lowest empty state are means over any states that are degenerate with them. Those within 0.3 eV can differ, since a flatter band nearby can outweigh that state.", "The remaining notes are on the crystal's structure and ground state.", "r²SCAN puts Cu's and Ag's filled d levels too high, so such a compound's gap is typically 0.6 to 1.1 eV too narrow, and can close."], "caution": "Some of these results are doubtful; see the notes after them.", "structure": {"cell": {"a": 11.406, "b": 7.126, "c": 6.339, "beta": 95.14}, "sites": [["Ag", "8f", 0.1649, 0.0137, 0.0044], ["Si", "4e", 0, 0.4207, 0.25], ["S", "4e", 0, 0.118, 0.25], ["S", "8f", 0.1236, 0.431, 0.9654]], "relaxed_in": "r²SCAN", "starting_structure": "a calculated one from the Alexandria database"}, "values": {"filled_shells": {"Ag 4d": {"electrons_per_atom": 9.8, "centre_eV": -3.57, "lower_mark_eV": -4.9, "upper_mark_eV": -2.1}, "Si 3p": {"electrons_per_atom": 2.2, "centre_eV": null, "lower_mark_eV": null, "upper_mark_eV": -2.6}, "S 3p": {"electrons_per_atom": 4.7, "centre_eV": -3.49, "lower_mark_eV": -6.6, "upper_mark_eV": -1.0}}, "shares_within_0.3_eV_of_the_valence_band_top_percent": {"S 3p": 74, "Ag 4d": 21, "Si 3p": 1, "the rest": 5}, "shares_within_0.3_eV_of_the_conduction_band_bottom_percent": {"S 3p": 9, "Ag 4d": 4, "the rest": 87}, "shares_of_the_highest_filled_state_percent": {"S 3p": 77, "Ag 4d": 19, "Si 3p": 2, "the rest": 2}, "shares_of_the_lowest_empty_state_percent": {"Ag 4d": 4, "S 3p": 3, "the rest": 92}}, "ground_state": {"method": "r²SCAN", "program": "our DFT code", "energy_above_hull_meV_per_atom": 108, "magnetic_order": "none"}, "notes_on_the_results": {"notes": ["Part of Si 3p lies far down, among the s bands, which pull its lower mark down to −13.9 eV, and can pull its centre too, which comes out at −7.47 eV, so neither is given as a value.", "The rest of the states lies in shells that aren't named, such as most elements' outer s, or in no orbital, as between the atoms. At the conduction-band bottom it is so large that the named shells are a poor description. Most metals' empty p shells aren't projected on, so their neighbours' counts and shares take in part of that weight.", "The remaining notes are on the crystal's structure and ground state.", "Another structure of this formula, one from the Materials Project in space group P2_1/c, lies 105 meV per atom below the crystal."]}, "run_times": {"this_property": ["Our DFT code, r²SCAN single point with density of states (12 atoms, 4×4×4 k-mesh, 9×9×9 k-mesh for the density of states): 20 s on 16 vCPUs (AMD EPYC)."]}}